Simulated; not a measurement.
{"material": "amorphous W₇₁Al₂₉", "nominal_atomic_percent": {"Al": 29.0, "W": 71.0}, "how_its_cells_were_made": "The learned potential PET-MAD-S 1.6 cooled 6 melts of about 99 atoms (starting temperature 3200 to 3500 K) at 35 to 120 K/ps, with its pressure corrected to DFT's, to 45% of their starting temperature, and then to 300 K in a few ps. VASP, in r²SCAN at one k-point, without spin, then relaxed each glass's atoms and volume at 0 K. So fast a quench leaves more disorder than a real glass has, and the composition may really crystallise or unmix.", "cell": "Number 1 of 5. One cell's values scatter about the glass's.", "atoms_in_the_cell": {"Al": 28, "W": 69}, "structure": {"method": "A learned potential's quench, relaxed in r²SCAN by VASP.", "cubic_cell_side_angstrom": 11.585, "positions_angstrom": {"Al": [[0.59, 3.44, 3.82], [8.11, 10.0, 9.54], [8.66, 1.92, 6.19], [3.61, 4.09, 10.37], [0.68, 10.2, 10.5], [4.79, 7.79, 8.18], [4.78, 8.65, 5.74], [5.51, 11.05, 5.38], [9.74, 4.88, 3.26], [6.43, 0.92, 7.36], [10.71, 2.08, 8.17], [9.39, 5.92, 7.96], [1.36, 2.75, 9.61], [9.27, 6.64, 5.44], [9.55, 2.35, 3.9], [10.5, 10.63, 8.69], [8.78, 5.3, 0.97], [2.07, 8.96, 7.66], [3.54, 1.42, 9.07], [4.31, 0.95, 3.23], [4.36, 3.53, 2.18], [5.74, 4.96, 4.08], [2.02, 1.31, 4.38], [6.16, 8.8, 2.31], [8.84, 11.0, 6.61], [1.64, 4.92, 5.91], [1.72, 3.35, 0.9], [6.81, 11.21, 3.17]], "W": [[5.65, 9.18, 10.39], [0.95, 0.99, 11.56], [1.03, 10.43, 3.87], [9.95, 9.0, 11.0], [4.85, 10.88, 1.12], [3.77, 9.79, 3.49], [6.65, 9.6, 7.51], [7.83, 6.79, 3.29], [10.17, 6.42, 10.67], [11.55, 9.95, 6.35], [0.03, 7.05, 6.64], [7.65, 9.01, 4.93], [6.0, 6.13, 1.58], [3.05, 5.83, 0.87], [11.27, 0.94, 5.6], [1.43, 0.03, 8.14], [4.03, 1.42, 6.48], [5.54, 5.24, 8.5], [8.23, 3.48, 8.2], [9.68, 11.14, 4.06], [3.64, 3.35, 4.86], [0.2, 4.72, 8.23], [0.18, 5.36, 1.39], [8.17, 2.47, 11.26], [2.87, 8.3, 10.02], [3.34, 3.88, 7.76], [3.22, 10.8, 10.54], [6.18, 1.59, 1.3], [9.21, 8.52, 7.32], [3.74, 1.61, 0.15], [6.7, 6.65, 6.31], [5.9, 0.22, 10.04], [1.55, 7.94, 2.64], [8.05, 4.38, 5.2], [1.41, 5.56, 10.37], [6.46, 2.18, 4.29], [10.59, 3.77, 10.56], [5.82, 4.08, 0.03], [2.49, 6.36, 8.07], [2.73, 10.73, 5.84], [8.7, 9.42, 2.29], [8.41, 1.02, 9.06], [2.61, 5.34, 3.44], [5.83, 2.77, 9.3], [1.47, 2.31, 6.87], [2.13, 10.64, 1.4], [3.84, 8.36, 0.93], [7.67, 7.74, 0.25], [0.1, 7.84, 9.1], [5.15, 6.62, 10.68], [7.51, 3.64, 2.44], [0.13, 6.17, 4.12], [11.15, 10.1, 1.59], [7.41, 7.38, 9.02], [8.8, 0.88, 1.84], [0.06, 1.04, 2.53], [7.83, 5.05, 10.16], [7.44, 10.75, 0.38], [4.28, 10.52, 8.11], [2.13, 7.89, 5.19], [5.95, 3.66, 6.52], [4.32, 7.2, 3.44], [10.54, 4.1, 6.02], [10.59, 8.62, 4.28], [4.16, 5.95, 5.99], [0.88, 7.88, 0.18], [10.26, 7.38, 1.84], [10.02, 0.25, 11.12], [10.4, 3.01, 1.39]]}}, "density": {"method": "The volume that VASP's r²SCAN gave after the learned potential's quench.", "known_error": "Against 31 measured amorphous metals it was 3% high on average, and its root-mean-square error in a change was 9%.", "g_per_cm3": 14.4}, "resistivity": {"method": "Calculated by the Kubo–Greenwood formula, in r²SCAN without spin, by our plane-wave PAW DFT code, at 500 eV on a shifted 3×3×3 mesh. The formula's delta function is broadened to a half-width of 0.1 eV at 1/e of its height. The conductivity is averaged over the axes. The structure is VASP's relaxed one, with no thermal motion, so the temperature enters only by the Fermi function. Spin–orbit coupling, localisation beyond the cell, and a real sample's impurities, voids and surfaces are left out.", "known_error": "It narrowly missed our bar on 93 measured amorphous metals with under 40% of Mn, Fe and Co. It was about 10% low on average, and the root-mean-square error of the logarithm was 26% (32% among films), against 53% for one constant. By a split made afterwards, the 71 that are based on transition metals give 21% against 28%, with 83% of clearly different pairs in the right order, where our bar is 85%. All ten that measure over 300 µΩ cm came out at 0.4 to 0.7 of that. Only one of the 93 held nitrogen, and none was a boride or phosphide of an early transition metal.", "cautions": ["Some of these results are doubtful; see the notes after them."], "at_300_k_microohm_cm": 177.0, "at_other_broadenings_microohm_cm": {"0.05 eV": 187.0, "0.2 eV": 169.0, "0.4 eV": 161.0}, "notes_on_the_results": {"cautions": ["In this cell, the program found no broadening at which the conductivity is level at 300 K.", "Among the checked alloys that were calculated at 100 to 200 µΩ cm, one constant did as well as this method (22%), so a small difference from another such alloy may not be real."]}}, "density_of_states": {"method": "Our sums over the same levels, in r²SCAN without spin, by our plane-wave PAW DFT code, each broadened by exp(−x²/s²) with s = 0.15 eV, and counting both spins.", "known_error": "It wasn't checked against measurements. A measured Sommerfeld coefficient is larger than the bare one, by the electrons' coupling to vibrations and spins.", "at_the_fermi_level_per_ev_and_atom": 0.54}, "run_times": ["r²SCAN ground state and Kubo–Greenwood sums in our DFT code (97 atoms): 185 s on 16 vCPUs (AMD EPYC)."]}